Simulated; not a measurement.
{"formula": "Ti0.25Hf0.75B2", "space_group": "P6/mmm", "property": "random alloy", "of": {"alloy": "Ti1-xHfxB2", "x": 0.75}, "method": {"name": "r²SCAN on a special quasirandom cell of 60 atoms, at 0 K and without the entropy of mixing", "program": "The DFT code, and icet 4.0 for the arrangement", "known_error": "We have no test on such alloys, and in our tests on eight alloys of two metals, the mixing energy missed the measured or fitted one by 17 meV per atom on average, and by 48 in Cu–Au."}, "notes": ["Neither end member was found to have moments, and the cell was calculated without spin.", "The distances are means over each shared site's 12 nearest atoms.", "The formation energy is relative to hcp Hf, ω-Ti (lower in r²SCAN than its usual form) and α-rhombohedral B.", "Our list of phases has no other structure of this formula, so none was compared."], "values": {"mixing_energy_meV_per_atom": 17.7, "interaction_parameter_eV_per_shared_site": 0.283, "formation_energy_eV_per_atom": -1.063, "density_g_per_cm3": 9.68, "volume_Å3_per_atom": 9.57, "volume_above_vegards_law_percent": 0.5, "mean_nearest_neighbour_distances_Å": {"Ti–B": 2.46, "Hf–B": 2.49}}, "structure": {"cell": {"a": 3.111, "c": 3.427}, "sites": [[{"Ti": 0.25, "Hf": 0.75}, "1a", 0, 0, 0], ["B", "2d", "1/3", "2/3", 0.5]], "relaxed_in": "r²SCAN", "starting_structure": "one between the relaxed TiB2 and HfB2, both begun in the structure of TiB2, which is a measured one from the Crystallography Open Database"}, "ground_state": {"method": "r²SCAN", "program": "dft", "energy_above_hull_meV_per_atom": 18}, "notes_on_the_results": {"notes": ["The mixing energy takes the end members on the cell's own k-points, and would be 17.6 meV per atom with them on their usual meshes. In our tests on small cells of metals, the k-points left errors of up to 4 meV per atom in the mixing energy.", "The structure is the supercell's average, in TiB2's symmetry, and the atoms lie up to 0.05 Å from its sites. A learned potential took the relaxation's first steps, and DFT finished it."]}, "run_times": {"this_property": ["r²SCAN single point, 10 runs (3 atoms): from 3 s (448 k-points, spin-polarised) to 26 s (3,600 k-points) on 4 vCPUs, summing to 75 s.", "r²SCAN single point (60 atoms, 180 k-points): 3.0 min on 16 vCPUs (AMD EPYC).", "r²SCAN relaxation, 4 runs (3 atoms): from 4 s (12×12×12 k-mesh, 6 steps) to 20 s (10,164 k-points, 7 steps) on 4 vCPUs, summing to 41 s.", "r²SCAN relaxation (60 atoms, 80 k-points, 4 steps): 2.3 min on 16 vCPUs (AMD EPYC).", "r²SCAN single point with band energies, 2 runs (3 atoms): 4 s (2,028 k-points, bands at 580 k-points) and 5 s (1,617 k-points, bands at 500 k-points) on 4 vCPUs.", "The learned potential PET-MAD, first guess at the structure, which DFT may not use (3 atoms): 12 s on 4 vCPUs (AMD EPYC).", "The learned potential PET-MAD, relaxations of the shaken end members, with the choice of their supercell (60 atoms): 28 s on 4 vCPUs (AMD EPYC).", "icet and the learned potential PET-MAD, search for a special quasirandom structure, and its relaxation to start DFT from (60 atoms): 21 s on 4 vCPUs (AMD EPYC).", "Together these used 97 vCPU-minutes.", "Its runs, timed or not, include those on its pure end members."]}}